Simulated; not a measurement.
{"formula": "Zr2Ni2AlSb", "space_group": "I-42d", "property": "Seebeck coefficient against doping and temperature", "of": {"carriers": "electrons"}, "method": {"name": "Boltzmann equation at a constant relaxation time, on HSE06's bands with spin–orbit coupling, as our own script fitted them to its levels and r²SCAN's", "program": "The DFT code and BoltzTraP2 26.3.1", "known_error": "In our tests on 16 doped crystals with gaps under 1 eV in r²SCAN, it missed 66 measured coefficients by 20 μV/K in the median, and nine in ten by under 70."}, "notes": ["BoltzTraP2 interpolated the bands from 204 k-points that symmetry leaves distinct, and misses further points near the edges by about 2 meV.", "In an intermetallic compound of a transition metal, HSE06 can make the gap far too wide.", "Each mass is that of one parabolic band with as many electrons and the same conductivity or Seebeck coefficient. Those are of the electrons alone, and count the undoped crystal's own among them.", "The values without an axis are for grains of all orientations side by side.", "While one sign of carrier conducts, the coefficient depends on how the relaxation time changes with energy, and not on its length. The second set of values has scattering in proportion to the density of states, which in doped crystals missed measurements by more, nearly always falling short, and sometimes had the wrong sign.", "The highest power factor is sought among the dopings of 10¹⁷ to 10²¹ per cm³ that give the coefficient the carriers' own sign, and leave the Fermi level within 0.5 eV of the gap.", "Doping only moves the Fermi level in the static crystal's bands, which is crude at 10²¹ per cm³. Phonon drag and polarons are left out, and whether the crystal can be so doped or so heated isn't calculated.", "The remaining notes are on the crystal's structure and ground state.", "In an intermetallic compound, boride, carbide or silicide of a transition metal, the gap in r²SCAN can be too wide as well as too narrow."], "values": {"net_doping_per_cm3": [1e+18, 1e+19, 1e+20, 1e+21], "seebeck_coefficient_microvolt_per_K": {"300 K": [-519, -327, -156, -39], "600 K": [-597, -425, -234, -77], "900 K": [-328, -416, -282, -112]}, "seebeck_coefficient_with_scattering_by_density_of_states_microvolt_per_K": {"300 K": [-403, -217, -99, -20], "600 K": [-535, -347, -173, -46], "900 K": [-430, -391, -225, -72]}, "seebeck_coefficient_by_axis_microvolt_per_K": {"a": {"300 K": [-504, -313, -150, -42], "600 K": [-586, -419, -231, -81], "900 K": [-281, -402, -282, -115]}, "c": {"300 K": [-566, -367, -171, -32], "600 K": [-625, -437, -240, -70], "900 K": [-445, -446, -282, -104]}}, "conductivity_over_relaxation_time_1e18_per_ohm_m_s": {"300 K": [0.056, 0.56, 5.4, 46], "600 K": [0.055, 0.52, 5.1, 44], "900 K": [0.31, 0.6, 4.8, 43]}, "conductivity_over_relaxation_time_by_axis_1e18_per_ohm_m_s": {"a": {"300 K": [0.064, 0.62, 5.6, 46], "600 K": [0.058, 0.54, 5.2, 45], "900 K": [0.34, 0.63, 4.9, 44]}, "c": {"300 K": [0.041, 0.43, 5.0, 45], "600 K": [0.05, 0.48, 4.9, 43], "900 K": [0.27, 0.56, 4.6, 40]}}, "undoped_seebeck_coefficient_microvolt_per_K": {"600 K": -378, "900 K": -299}, "undoped_seebeck_coefficient_with_scattering_by_density_of_states_microvolt_per_K": {"600 K": -598, "900 K": -431}, "undoped_seebeck_coefficient_by_axis_microvolt_per_K": {"a": {"600 K": -294, "900 K": -246}, "c": {"600 K": -618, "900 K": -435}}, "undoped_conductivity_over_relaxation_time_1e18_per_ohm_m_s": {"600 K": 0.015, "900 K": 0.29}, "undoped_conductivity_over_relaxation_time_by_axis_1e18_per_ohm_m_s": {"a": {"600 K": 0.016, "900 K": 0.32}, "c": {"600 K": 0.011, "900 K": 0.24}}, "undoped_carriers_of_each_sign_per_cm3": {"600 K": 2.2e+17, "900 K": 4.8e+18}, "fermi_level_above_the_conduction_band_bottom_eV": {"300 K": [-0.08, -0.01, 0.06, 0.26], "600 K": [-0.23, -0.11, 0.02, 0.25], "900 K": [-0.27, -0.21, -0.03, 0.24]}, "conductivity_mass_in_electron_masses": {"300 K": [0.5, 0.5, 0.52, 0.61], "600 K": [0.54, 0.54, 0.55, 0.63], "900 K": [0.58, 0.58, 0.59, 0.66]}, "seebeck_mass_in_electron_masses": {"300 K": [1.2, 1.3, 1.4, 1.3], "600 K": [1.4, 1.4, 1.4, 1.3], "900 K": [1.4, 1.4, 1.4, 1.4]}, "highest_power_factor_over_relaxation_time_1e10_W_per_m_K2_s": {"300 K": 13, "600 K": 34, "900 K": 56}, "doping_at_that_power_factor_per_cm3": {"300 K": 1e+20, "600 K": 3e+20, "900 K": 5e+20}, "seebeck_coefficient_at_that_power_factor_microvolt_per_K": {"300 K": -133, "600 K": -147, "900 K": -151}, "gap_of_these_bands_eV": 0.71}, "structure": {"cell": {"a": 6.022, "c": 12.049}, "sites": [["Zr", "8c", 0, 0, 0.244], ["Ni", "8d", 0.2454, 0.25, 0.125], ["Al", "4a", 0, 0, 0], ["Sb", "4b", 0, 0, 0.5]], "relaxed_in": "r²SCAN", "starting_structure": "a calculated one from the Open Quantum Materials Database"}, "ground_state": {"method": "r²SCAN", "program": "dft", "energy_above_hull_meV_per_atom": 0, "magnetic_order": "none"}, "notes_on_the_results": {"notes": ["The bands are r²SCAN's, corrected by a fit to HSE06's own levels at 35 k-points. Near the edges the fit misses a point that is left out of it by about 6 meV, on average.", "The bands have a gap of 0.71 eV, against a gap of 0.68 eV in r²SCAN with spin–orbit coupling. HSE06 was made self-consistent on a thin k-mesh, which can widen a narrow gap by about 0.05 eV.", "Within 0.3 eV of their bottom, the conduction bands have minima at Γ (one valley) and at the zone-boundary point k = (0, 0, 1) (one valley, shared by 2 bands, 0.04 eV higher). Here k is in the reciprocal axes of the conventional cell. Valleys with a barrier of under 15 meV between them count as one.", "The undoped crystal's own electrons and holes change the coefficient by 10 μV/K or more up to 10¹⁸ per cm³ at 600 K and up to 10¹⁹ at 900 K, and the second set's often at heavier doping and lower temperature too. Those values hang on the gap, and on giving electrons and holes the same relaxation time.", "The undoped values hang on the gap, and the coefficient above all on the assumption that electrons and holes have the same relaxation time. At 300 K the gap is too wide for the sums to give them."]}, "run_times": {"this_property": ["r²SCAN+SOC single point with band energies, 6 runs (12 atoms, 5×5×5 k-mesh): from 14 s (bands at 4 k-points) to 65 s (bands at 86 k-points) on 16 vCPUs (AMD EPYC), summing to 3.0 min.", "Gaussian-process model of a hybrid's correction to the bands, 3 runs: 1 to 2 s each on 4 vCPUs (AMD EPYC), summing to 5 s.", "HSE06+SOC single point with band energies, 2 runs (12 atoms, 16 k-points, light settings): 3.4 min (bands at 12 k-points) and 4.5 min (bands at 18 k-points) on 16 vCPUs (AMD EPYC).", "BoltzTraP2, band interpolation and Boltzmann transport (12 atoms, 24 bands, 204 irreducible k-points): 7 s on 4 vCPUs (AMD EPYC).", "BoltzTraP2, band interpolation and search for valleys (12 atoms, 24 bands, 204 irreducible k-points): 3 s on 4 vCPUs (AMD EPYC).", "Together these used 3.0 vCPU-hours."]}}